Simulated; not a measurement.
{"formula": "MgNiNpO6", "space_group": "C2/c", "property": "effective masses", "method": {"name": "r²SCAN+U without spin–orbit coupling or phonons, as the bare bands' conductivity masses, averaged over each edge's carriers at 300 K", "program": "The DFT code and BoltzTraP2 26.3.1"}, "notes": ["A carrier's mass is the harmonic mean over directions.", "The distance to the next band is the least at one k-point, among the states within 0.1 eV of the edge.", "The moments are held in their order, which a real crystal may have lost at 300 K. Another order, even of nearly the same energy, can halve or double a heavy mass.", "Values are capped at 50 mₑ. A heavier mass is only rough, and the interpolation's noise can make it far too light.", "These masses can depend strongly on the U, and with the same U two codes differed by a quarter in one of our tests. Real carriers in such a crystal may hop as small polarons, which are left out.", "In reality an actinide's 5f bands are much changed by spin–orbit coupling and by correlation, which are left out, so the figures for any edge that is made of them are only a rough guide.", "Coordinates of k are in the reciprocal axes of the conventional cell.", "The remaining notes are on the crystal's structure and ground state.", "In our tests on oxides, the gap in r²SCAN with a U missed measured ones by 0.5 eV on average, and was about as often too wide as too narrow.", "With spin–orbit coupling a gap in r²SCAN+U is usually too narrow, so it needn't be nearer the real one than the gap without.", "r²SCAN+U can choose the wrong magnetic order, or give one to a crystal that really has none."], "caution": "Some of these results are doubtful; see the notes after them.", "structure": {"cell": {"a": 5.237, "b": 8.618, "c": 9.088, "beta": 91.67}, "sites": [["Mg", "4a", 0, 0, 0], ["Ni", "4e", 0, 0.3261, 0.25], ["Np", "4e", 0, 0.6654, 0.25], ["O", "8f", 0.148, 0.489, 0.3677], ["O", "8f", 0.1608, 0.1711, 0.3635], ["O", "8f", 0.163, 0.1728, 0.8708]], "relaxed_in": "r²SCAN+U (U = 2.4 eV on Ni)", "starting_structure": "a calculated one from the Alexandria database"}, "values": {"electron_mass_mₑ": 29, "electron_masses_by_direction_mₑ": {"along b": 16, "along a": 26, "normal to the ab plane": "over 50"}, "electron_density_of_states_mass_mₑ": 17, "effective_density_of_conduction_states_at_300_K_per_cm3": 1.8e+21, "conduction_bottom_at": "Γ", "distance_to_the_next_conduction_band_of_its_spin_eV": 0.0, "hole_mass_mₑ": 8.1, "hole_masses_by_direction_mₑ": {"along a": 3.1, "along b": 24, "normal to the ab plane": "over 50"}, "hole_density_of_states_mass_mₑ": 11, "effective_density_of_valence_states_at_300_K_per_cm3": 9.2e+20, "valence_top_at": "near k = (0.4, 0, −0.28)", "distance_to_the_next_valence_band_of_its_spin_eV": 0.11}, "ground_state": {"method": "r²SCAN+U", "program": "dft", "energy_above_hull_meV_per_atom": 122, "magnetic_order": "antiferromagnetic", "kind_of_order_is_decided_in_this_method": false}, "notes_on_the_results": {"notes": ["Electrons, whose edge lies at Γ: 15.9 mₑ along b, 25.8 along a and 940 normal to the ab plane, with a harmonic mean of 29.3. Their density-of-states mass, with all bands and valleys, is 17.4 mₑ. At the edge's own wavevector, the next band of its spin lies 0.05 eV higher. Among the states within 0.1 eV of the edge, that vertical distance falls to zero.", "Holes, whose edge lies at a point near k = (0.4, 0, −0.28): 3.14 mₑ along a, 23.7 along b and 91 normal to the ab plane, with a harmonic mean of 8.07. Their density-of-states mass, with all bands and valleys, is 11.1 mₑ. At the edge's own wavevector, the next band of its spin lies 0.41 eV lower. Among the states within 0.1 eV of the edge, that vertical distance falls to about 0.11 eV.", "The gap of these bands, 0.91 eV, is well under HSE06's, 2.30, but HSE06 can overstate the gaps of such compounds, so either may be the nearer.", "The remaining notes are on the crystal's structure and ground state.", "The crystal's relaxation began in space group P-31c with 18 atoms in the primitive cell, and didn't keep that symmetry.", "The magnetic order is undecided, since the lowest states are too close to rank with confidence.", "The gap depends on the order: in r²SCAN+U and on the same k-points, another state, with a net moment of 1.0 μB per formula unit, has a gap that is 0.16 eV narrower.", "Against the structure on which the magnetic orders were first compared, the lowest one's relaxation strains the crystal by up to 3.4% and shifts atoms by up to 0.09 Å."], "on_the_method": {"known_error": "We have no test on magnets or on bands as narrow as its electrons' and holes', whose masses depend strongly on the functional and the U, and whose real carriers often hop as small polarons."}}, "run_times": {"this_property": ["r²SCAN+U single point with band energies, 5 runs (18 atoms, 180 k-points, spin-polarised): from 1.8 min (bands at 1 k-point) to 4.4 min (bands at 290 k-points) on 16 vCPUs (Intel Xeon), summing to 15 min.", "BoltzTraP2, band interpolation and Boltzmann transport (18 atoms, 14 bands, 328 irreducible k-points): 14 s on 4 vCPUs (Intel Xeon).", "Together these used 4.0 vCPU-hours."]}}